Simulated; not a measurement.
{"reaction": "[MoO₃F₂(H₂O)]²⁻ + H⁺ + e⁻ ⇌ [MoOF₂(OH)₃]²⁻", "what": "Reduction of Mo(VI) with 2 × fluoride, at a net charge of −2, to Mo(V), with a proton for each electron", "ligand": {"name": "fluoride", "as_a_neutral_molecule": "HF", "SMILES_without_its_movable_protons,_and_with_its_donors_numbered": "[F-:1]"}, "about": "An equilibrium in water at 25 °C and infinite dilution, of the sort that decides what wet etches, cleans and polishes dissolve and keep in solution. A complex here has one central atom, and is given in its lowest form found, with whatever number of bound waters that has. Ions and ligands are crossed to fill series, so many of these species would really precipitate, polymerise or react further, or form too slowly to be seen, and none of that is considered.", "series": ["Reduction of M(VI) with 2 × fluoride, at a net charge of −2, to M(V), with a proton for each electron", "Reduction of Mo(VI) with 2 × L, at a net charge of −2, to Mo(V), with a proton for each electron", "Reduction of Mo(VI) with n × fluoride, at a net charge of −2, to Mo(V), with a proton for each electron", "Reduction of Mo(VI) with 2 × fluoride, at a net charge of q, to Mo(V), with a proton for each electron"], "method": {"solvent": "There are two models of the water, both inside a continuum. The fuller one gives each solute 12 explicit outer waters, beyond any that are bound to its centre. The other has no outer waters. The continuum has no hydrogen bonds, and hydrates small or highly charged ions too weakly, so without outer waters a reaction that neutralises charge is often too favourable by many powers of ten.", "structures": "The learned potential OrbMol-v2, with a cheap continuum and corrections from DFT, searched the number of bound waters, the donors, the protons' places, the shape and the conformation. The lowest forms were then relaxed in B3LYP-D4 by PySCF, in C-PCM water with SMD's radii, with def2-SVP on H to F, def2-TZVP on heavier atoms (less the main groups' f functions), and diffuse functions on N, chalcogens and halogens. They were ranked by their free energy in ωB97M-V, the main method, less 8 kJ/mol for each bound water, which is our estimate of its gain from outer waters. The lowest was given outer waters, as were any close second and any likely form with one or two more bound waters, which may last only among outer ones. The lowest of those was then taken, by that method and the potential's vibrations, or by DFT's own where those were in doubt. It's used in every method. The model with no outer waters uses the form from which that cluster was begun, which needn't be its own lowest. Except under its clusters, a species is described below as it is with no outer waters.", "outer_waters": "The learned potential searched about 250 arrangements of the outer waters on that form, and B3LYP-D4 relaxed the whole of the likeliest cluster in which the solute keeps its protons and ligands. Its vibrations are from one-sided differences of DFT's forces, less the potential's estimate of their anharmonic error. A solute X has the chemical potential of X(H₂O)₁₂, less that of (H₂O)₁₂ at a twelfth of the liquid's concentration. One minimum so stands for the liquid's many arrangements. Bound waters may come off as it relaxes, which leaves more than 12 outer ones, and those further ones are subtracted at water's own chemical potential. The solute's conformation isn't searched again among the waters, so it may keep an inner hydrogen bond that they would really open. A free ligand, or an ion with only water's ligands, usually has the mean of two or three independent searches. Any CCSD(T) value with outer waters is ωB97M-V's, plus what CCSD(T) changes in the reaction without them, in which each proton is for this counted as H₃O⁺ less H₂O. There is none if a species has another form among the waters.", "free_energies": "All methods share the terms for nuclear motion: a rigid rotor with B3LYP-D4's unscaled harmonic vibrations, from differences of its forces, with Grimme's free-rotor entropy for modes under about 100 cm⁻¹. Small imaginary wavenumbers, which waters' nearly free turns often give, count as real. The terms include the spin's multiplicity and the symmetry number, which for a complex and its clusters is that of its donors on the nearest ideal polyhedron, halved if it's chiral and its ligand isn't. A linear complex has the whole molecule's, if that is larger. Other forms, conformers and orbital degeneracy aren't counted. Solutes are at 1 mol/L, and water is the pure liquid.", "stand_ins": "So it searched again, with a closed-shell element standing in for the centre, for the forms and outer waters of [MoO₃F₂(H₂O)]²⁻, and for the forms and outer waters of [MoOF₂(OH)₃]²⁻. DFT relaxed both results with the real element, and the second was taken if it was clearly lower or a new form.", "energies": "Final energies are single points by PySCF, in the def2-TZVPD basis with density fitting, in SMD's continuum of water at 25 °C, with SMD18's radii for Br and I and at least 2 Å for each metal. Elements past Kr have def2's scalar-relativistic core potentials, and there is no other relativity, no spin–orbit coupling and no counterpoise correction. The second continuum is C-PCM, with 1.2 times the van der Waals radii (1.32 Å for H, and at least 2.4 Å for metals) and no surface tensions. The values in a vacuum are on the same structures. There most ions with two or more negative charges don't bind their last electrons, which only the basis holds in. Open shells are unrestricted. Several fillings of the centre's open shell were tried where its levels lie close.", "water": "With outer waters, a water molecule's chemical potential is the step from (H₂O)₁₂ to (H₂O)₁₃, by the means of about 16 searches of each. Without them, it's that of one molecule in the continuum, at 55.34 mol/L.", "electrons": "The electron is at the standard hydrogen electrode, with H₂ gas at 1 bar calculated in the same method.", "properties": "Charges, spins and Wiberg's bond orders are of ωB97M-V's orbitals in SMD, in intrinsic atomic orbitals that are built on the free atoms' Hartree–Fock orbitals. The frontier levels are that calculation's too, where the lowest empty one is often a diffuse state, and the dipole is about the centre of mass.", "tests": "Of 464 species that were searched again with twice the starts, 13 came out over 14 kJ/mol lower with outer waters, which is 2.5 powers of ten in a constant, and 13 as much higher. The largest fall was 25 kJ/mol. Of 925 searches of outer waters on ions that had several, 1 ended over 25 kJ/mol above their middle one, or the lower of two. Such a stray is left out, but wouldn't be noticed in a complex with a ligand, which nearly always has only one. In 189 reactions with no outer waters, ωB97M-V/def2-QZVPPD was 2.9 kJ/mol from the main method on average (4.2% of their free energies' mean size). In 189 reactions with no outer waters, ωB97M-V by Psi4 was 0.9 kJ/mol from the main method on average (1.3% of their free energies' mean size).", "runs": "The runs below include those on rival forms, whose warnings needn't apply to the forms that are used."}, "results": [{"model": "with 12 outer waters", "equation": "[MoO₃F₂(H₂O)]²⁻ + H⁺ + e⁻ ⇌ [MoOF₂(OH)₃]²⁻", "known_error": "Against 76 potentials that were measured, or follow from measured constants, ωB97M-V's values with 12 outer waters were 0.20 V off on average (34% of their mean size), with a mean error of +0.12. The other methods' average misses were: PBE0-D3(BJ) 0.19, r²SCAN-D4 0.31, CCSD(T) 0.08 (on 12). Between like-charged cases that differ only in the ion or the ligand, the 104 changes were off by 35% of their measured mean size, and 96% of the 83 of 0.2 V or more had the right sign. Within one oxidation state, the 46 changes were off by 14% of their measured mean size, and 100% of the 35 of 0.2 V or more had the right sign. The check of ωB97M-V, whose marks were 0.3 V, 50% and 85%, was passed. For the 2 with this case's charges, the mean error was −0.12. Too few have this ion or this ligand to give an error for those.", "scatter": "Independent searches of one solute's outer waters scatter by about 6 kJ/mol, which here is a standard deviation of about 0.08 in the value.", "standard potential against the hydrogen electrode, in V": {"ωB97M-V": 0.19, "PBE0-D3(BJ)": 0.01, "r²SCAN-D4": -0.37}, "agreement": "The 3 methods differ in sign, and span 0.56, or 295% of ωB97M-V's value. They share the structures and the model of the water, whose errors aren't in that spread."}, {"model": "with no outer waters", "equation": "[MoO₃F₂(H₂O)]²⁻ + H⁺ + e⁻ ⇌ [MoOF₂(OH)₃]²⁻", "known_error": "Against 76 potentials that were measured, or follow from measured constants, ωB97M-V's values with no outer waters were 0.47 V off on average (83% of their mean size), with a mean error of +0.43. The other methods' average misses were: PBE0-D3(BJ) 0.36, r²SCAN-D4 0.27, LC-ωPBE-D3(BJ) 0.44, CCSD(T) 0.29 (on 12). Between like-charged cases that differ only in the ion or the ligand, the 104 changes were off by 29% of their measured mean size, and 99% of the 83 of 0.2 V or more had the right sign. Within one oxidation state, the 46 changes were off by 18% of their measured mean size, and 100% of the 35 of 0.2 V or more had the right sign. The check of ωB97M-V, whose marks were 0.3 V, 50% and 85%, was missed. For the 2 with this case's charges, the mean error was −0.19. Too few have this ion or this ligand to give an error for those.", "standard potential against the hydrogen electrode, in V": {"ωB97M-V": 0.17, "PBE0-D3(BJ)": -0.02, "r²SCAN-D4": -0.38, "LC-ωPBE-D3(BJ)": 0.26}, "agreement": "The 4 methods differ in sign, and span 0.64, or 376% of ωB97M-V's value. They share the structures and the model of the water, whose errors aren't in that spread.", "in_another_continuum": {"ωB97M-V in C-PCM": 0.25}}], "change_per_unit_of_pH_V": -0.059, "free_energy's_parts_kJ_per_mol, with H₂ as the reductant": {"ωB97M-V energy in a vacuum": -81.2, "ωB97M-V SMD solvation": 41.4, "B3LYP-D4 nuclear motion, with spin and symmetry": 23.0, "total with no outer waters": -16.8, "ωB97M-V change to the model with outer waters": -1.3, "total with 12 outer waters": -18.1}, "species": [{"species": "[MoO₃F₂(H₂O)]²⁻", "spin": "singlet", "coordination_number": 6, "shape": "distorted octahedral", "opposite_each_other": ["F and O", "F and O", "H₂O and O"], "bonds_to_the_centre": [{"donor": "F", "B3LYP-D4_lengths_Å": [2.066, 2.068], "ωB97M-V_bond_orders": [0.36, 0.36]}, {"donor": "O", "B3LYP-D4_lengths_Å": [1.743, 1.756, 1.756], "ωB97M-V_bond_orders": [1.5, 1.45, 1.45]}, {"donor": "H₂O", "B3LYP-D4_lengths_Å": [2.53], "ωB97M-V_bond_orders": [0.12]}], "ωB97M-V_charges_e": {"Mo": 1.87, "F, on average": -0.72, "O, on average": -0.83, "H₂O": 0.07}, "most_positive_proton": {"on": "O", "ωB97M-V_charge_e": 0.418, "B3LYP-D4_bond_length_Å": 0.971}, "ωB97M-V_levels_eV": {"highest filled": -9.581, "lowest empty": 0.965}, "ωB97M-V_dipole_D": 6.0, "ωB97M-V_SMD_solvation_energy_kJ_per_mol": -938.0, "B3LYP-D4_zero_point_energy_kJ_per_mol": 94.9, "symmetry_number": 1, "searched": {"relaxations by the learned potential": 528, "constitutions ranked by DFT": 18, "forms that DFT began to relax": 12}, "other_forms": [{"form": "[MoO₃F₂]²⁻", "spin": "singlet", "shape": "trigonal bipyramidal", "donors": {"F": 2, "O": 3}, "free_energy_above_it_with_no_outer_waters_kJ_per_mol": {"ωB97M-V": -13.1, "PBE0-D3(BJ)": -16.6, "r²SCAN-D4": -7.5, "LC-ωPBE-D3(BJ)": -16.7}}, {"form": "[MoO₂F₂(OH)₂]²⁻", "spin": "singlet", "shape": "octahedral", "donors": {"F": 2, "O": 2, "OH": 2}, "free_energy_above_it_with_no_outer_waters_kJ_per_mol": {"ωB97M-V": 5.8, "PBE0-D3(BJ)": 8.7, "r²SCAN-D4": 7.4, "LC-ωPBE-D3(BJ)": 4.9}}], "B3LYP-D4_harmonic_wavenumbers_cm⁻¹": "92 113 131 149 162 217 240 289 334 339 363 375 425 466 479 791 812 916 1592 3749 3825", "B3LYP-D4_atoms_Å": "Mo 0.000 0.000 0.000; F -1.646 -1.064 -0.653; F 0.682 -1.946 -0.159; O 1.392 0.298 1.028; O -1.122 1.222 0.573; O 0.499 0.545 -1.579; O -0.809 -1.259 2.039; H -0.374 -2.117 1.899; H -1.754 -1.447 1.920", "forms_compared_with_outer_waters": {"about": "Each is from its own search, and as DFT left it. Their free energies are by ωB97M-V and the learned potential's vibrations, and are unsure by about 10 kJ/mol. ", "forms": [{"form": "[MoO₃F₂(H₂O)]²⁻", "spin": "singlet", "shape": "octahedral", "donors": {"F": 2, "O": 3, "H₂O": 1}, "free_energy_kJ_per_mol": 0}, {"form": "[MoO₃F₂]²⁻", "spin": "singlet", "shape": "trigonal bipyramidal", "donors": {"F": 2, "O": 3}, "free_energy_kJ_per_mol": 19}]}, "its_clusters_with_outer_waters": [{"hydrogen_bonds_given_to_the_outer_waters": 2, "hydrogen_bonds_taken_from_them": 9, "ωB97M-V_charge_on_them_e": -0.43, "B3LYP-D4_bonds_to_the_centre_Å": {"F": [2.097, 2.108], "O": [1.735, 1.755, 1.758], "H₂O": [2.336]}, "ωB97M-V_chemical_potential_less_that_with_no_outer_waters_kJ_per_mol": -36.9}], "the_first_cluster's_B3LYP-D4_atoms_Å": "Mo 0.000 0.000 0.000; F -1.889 -0.727 -0.547; F 0.397 -1.874 -0.879; O 1.628 -0.053 0.654; O -0.802 1.192 1.014; O 0.193 0.824 -1.514; O -0.484 -1.444 1.771; H -0.007 -2.303 1.848; H -1.422 -1.631 2.019; O -2.264 -1.090 -3.199; H -2.114 -0.953 -2.237; H -2.842 -1.866 -3.244; O -0.671 1.339 3.717; H -0.804 1.269 2.738; H -1.035 0.514 4.072; O -2.986 -3.144 -0.098; H -2.177 -3.707 -0.125; H -2.635 -2.255 -0.333; O 2.821 -2.211 -1.921; H 1.919 -2.144 -1.525; H 2.734 -2.864 -2.631; O 3.412 -1.112 4.190; H 2.850 -1.586 4.821; H 2.882 -0.317 3.918; O 2.064 1.014 3.169; H 1.143 1.136 3.491; H 1.943 0.665 2.255; O 2.643 0.454 -2.852; H 2.802 -0.478 -2.588; H 1.783 0.661 -2.428; O 3.098 -2.200 1.634; H 2.617 -1.447 1.219; H 3.285 -1.881 2.548; O -0.467 -4.333 -0.306; H -0.032 -4.380 0.570; H -0.168 -3.452 -0.628; O -3.059 -2.114 2.425; H -3.153 -2.623 1.579; H -3.067 -2.781 3.128; O 0.958 -3.784 2.046; H 0.982 -4.116 2.955; H 1.815 -3.293 1.910; O -2.037 3.381 -0.067; H -1.604 2.592 0.339; H -2.456 3.836 0.679"}, {"species": "[MoOF₂(OH)₃]²⁻", "spin": "doublet", "spins_tried": ["doublet"], "ωB97M-V_⟨S²⟩": 0.756, "coordination_number": 6, "shape": "octahedral", "opposite_each_other": ["F and O", "F and OH", "OH and OH"], "bonds_to_the_centre": [{"donor": "F", "B3LYP-D4_lengths_Å": [2.029, 2.094], "ωB97M-V_bond_orders": [0.43, 0.34]}, {"donor": "O", "B3LYP-D4_lengths_Å": [1.713], "ωB97M-V_bond_orders": [1.76]}, {"donor": "OH", "B3LYP-D4_lengths_Å": [1.99, 2.0, 2.055], "ωB97M-V_bond_orders": [0.64, 0.61, 0.55]}], "ωB97M-V_charges_e": {"Mo": 1.84, "F, on average": -0.72, "O": -0.68, "OH, on average": -0.58}, "ωB97M-V_spin_on_the_centre": 0.95, "most_positive_proton": {"on": "O", "ωB97M-V_charge_e": 0.378, "B3LYP-D4_bond_length_Å": 0.97}, "ωB97M-V_levels_eV": {"highest filled": -7.868, "lowest empty": 0.966}, "ωB97M-V_dipole_D": 0.49, "ωB97M-V_SMD_solvation_energy_kJ_per_mol": -896.6, "B3LYP-D4_zero_point_energy_kJ_per_mol": 117.2, "symmetry_number": 1, "searched": {"relaxations by the learned potential": 264, "constitutions ranked by DFT": 12, "forms that DFT began to relax": 14}, "other_forms": [{"form": "[MoO₂F₂(OH)]²⁻", "spin": "doublet", "shape": "trigonal bipyramidal", "donors": {"F": 2, "O": 2, "OH": 1}, "free_energy_above_it_with_no_outer_waters_kJ_per_mol": {"ωB97M-V": 5.4, "PBE0-D3(BJ)": -3.2, "r²SCAN-D4": 3.6, "LC-ωPBE-D3(BJ)": 4.3}}], "B3LYP-D4_harmonic_wavenumbers_cm⁻¹": "123 149 166 204 213 228 252 257 271 278 323 351 353 432 475 500 552 715 735 750 919 3771 3773 3805", "B3LYP-D4_atoms_Å": "Mo 0.000 0.000 0.000; F 0.265 0.499 -2.016; F -0.120 -1.849 -0.828; O -0.520 -0.552 1.536; O -1.920 0.484 -0.552; O 1.983 -0.250 0.070; O 0.387 1.907 0.414; H 2.259 -1.107 -0.293; H -0.383 2.481 0.278; H -1.913 0.733 -1.488", "its_clusters_with_outer_waters": [{"hydrogen_bonds_given_to_the_outer_waters": 3, "hydrogen_bonds_taken_from_them": 9, "ωB97M-V_charge_on_them_e": -0.56, "B3LYP-D4_bonds_to_the_centre_Å": {"F": [2.016, 2.246], "O": [1.694], "OH": [1.971, 2.005, 2.028]}, "ωB97M-V_chemical_potential_less_that_with_no_outer_waters_kJ_per_mol": -38.3}], "the_first_cluster's_B3LYP-D4_atoms_Å": "Mo 0.000 0.000 0.000; F 0.862 0.947 -1.845; F -0.383 -1.370 -1.429; O -0.764 -0.856 1.246; O -1.591 1.074 -0.654; O 1.884 -0.662 0.179; O 0.641 1.610 0.938; H 2.174 -1.364 -0.443; H 0.040 2.380 0.889; H -1.732 1.043 -1.619; O -3.886 0.483 0.674; H -3.056 0.693 0.171; H -4.547 1.094 0.317; O -1.430 3.542 0.347; H -1.610 2.664 -0.087; H -2.079 3.603 1.063; O 2.946 -2.537 -1.685; H 2.901 -1.807 -2.359; H 3.890 -2.698 -1.535; O 2.719 -0.367 -3.295; H 3.579 0.033 -3.027; H 2.040 0.120 -2.772; O 2.634 -1.376 2.653; H 3.602 -1.351 2.664; H 2.383 -1.147 1.715; O 2.345 3.098 -1.399; H 1.748 2.338 -1.607; H 2.808 3.286 -2.229; O -1.153 1.152 -3.559; H -1.235 2.075 -3.840; H -0.323 1.121 -3.027; O 1.462 1.032 3.451; H 1.177 1.307 2.541; H 1.928 0.180 3.291; O 3.870 1.211 0.048; H 3.401 1.974 -0.356; H 3.159 0.523 0.130; O -0.941 0.403 4.610; H -0.913 0.769 5.506; H -0.060 0.632 4.218; O 5.134 0.533 -2.271; H 4.743 0.783 -1.393; H 5.503 1.356 -2.625; O 0.520 -3.913 -1.547; H 1.460 -3.644 -1.612; H 0.071 -3.043 -1.482"}], "run_times": ["a search by a learned potential (OrbMol-v2, with a cheap continuum), with single points by B3LYP-D4 in C-PCM water in PySCF, 2 runs (3 to 12 atoms): 18 to 62 s each on 8 vCPUs (AMD EPYC, Intel Xeon).", "relaxation of the likeliest forms by B3LYP-D4 in C-PCM water, in PySCF, 3 runs (3 to 9 atoms): 17 to 99 s each on 4 vCPUs (AMD EPYC).", "a search by a learned potential (OrbMol-v2, with a cheap continuum), with single points and forces by B3LYP-D4 in C-PCM water in PySCF, 2 runs (12 to 13 atoms): 150 to 152 s each on 8 vCPUs (Intel Xeon).", "relaxation of the likeliest forms by B3LYP-D4 in C-PCM water, in PySCF, 3 runs (10 to 12 atoms): 122 to 326 s each on 8 vCPUs (AMD EPYC).", "a search by a learned potential (OrbMol-v2, with a cheap continuum and a closed-shell stand-in for the centre), with single points by B3LYP-D4 in C-PCM water in PySCF (12 atoms): 64 s on 8 vCPUs (AMD EPYC).", "a search by a learned potential (OrbMol-v2, with a cheap continuum and a closed-shell stand-in for the centre), with single points and forces by B3LYP-D4 in C-PCM water in PySCF, 2 runs (12 to 13 atoms): 153 to 187 s each on 8 vCPUs (AMD EPYC, Intel Xeon).", "vibrations by B3LYP-D4 in C-PCM water, in PySCF, 6 runs (2 to 9 atoms): 5 to 220 s each on 4 vCPUs (AMD EPYC).", "def2-TZVPD single points in PySCF, in four functionals in SMD water, and in ωB97M-V also in C-PCM and a vacuum, 10 runs (2 to 10 atoms): 5 to 291 s each on 4 vCPUs (AMD EPYC, Intel Xeon).", "a search for forms with more bound waters by a learned potential (OrbMol-v2, with a cheap continuum), with single points by B3LYP-D4 in C-PCM water in PySCF (12 atoms): 42 s on 8 vCPUs (AMD EPYC).", "a search of outer waters by a learned potential (OrbMol-v2, with a cheap continuum), 3 runs (42 to 46 atoms): 397 to 800 s each on 32 vCPUs (AMD EPYC, Intel Xeon).", "relaxation with outer waters by B3LYP-D4 in C-PCM water, in PySCF, 6 runs (42 to 46 atoms): 751 to 1,275 s each on 16 vCPUs (AMD EPYC, Intel Xeon).", "a search of outer waters by a learned potential (OrbMol-v2, with a cheap continuum), with a closed-shell stand-in for the centre, 3 runs (42 to 46 atoms): 460 to 1,201 s each on 32 vCPUs (AMD EPYC, Intel Xeon).", "def2-TZVPD single points in PySCF, in three functionals in SMD water, 3 runs (42 to 46 atoms): 806 to 1,259 s each on 16 vCPUs (AMD EPYC, Intel Xeon).", "vibrations with outer waters by B3LYP-D4 in C-PCM water, in PySCF, 4 runs (45 to 46 atoms): 1,244 to 1,739 s each on 32 vCPUs (AMD EPYC).", "vibrations by B3LYP-D4 in C-PCM water, in PySCF (10 atoms): 111 s on 16 vCPUs (Intel Xeon).", "relaxation by B3LYP-D4 in C-PCM water, in PySCF (2 atoms): 17 s on 4 vCPUs (AMD EPYC)."]}